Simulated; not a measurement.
{"series": "Ions by the loss of H from RuHFₙ, in the gas", "what_changes": "the number of F ligands, n", "about": "These values are gathered from the members' own records, and the series may have further members that aren't given here. A pair of members is compared in the methods that have both. The methods disagree on it if two put it in opposite orders, each by more than any stated margin, and it's otherwise too close to tell if one is within that margin. Signs are counted likewise. A percentage is null where the mean size is within the margin. Agreement between methods doesn't show that they're right.", "quantities": [{"quantity": "the threshold at 0 K of dissociative attachment, with the electron on what is lost, in eV", "methods_and_checks": ["A threshold is the least energy that an electron has to bring for the parts at rest, with no barrier or resonance calculated, and a negative one means that the step gives out energy. Single points in PySCF, in a triple-zeta basis with diffuse functions (quadruple zeta for CCSD(T)), on ωB97X-D3(BJ) structures, with a shared spin–orbit shift and, unless the value is vertical, zero-point energy. A member may never have been made. Each ion has the lowest form that any start reached. Other isomers weren't searched for, and may lie lower. Thresholds of attachment aren't checked against measurements."], "members": [{"member": "e⁻ + RuH → Ru + H⁻", "note": "One determinant may give only part of the spin–orbit lowering of the free Ru, so thresholds that produce it may be too high.", "ωB97M-V": 1.97, "PBE0-D3(BJ)": 1.98, "r²SCAN-D4": 2.03, "B2GP-PLYP-D3(BJ)": 2.02, "CCSD(T)": 1.91}, {"member": "e⁻ + RuHF → RuF + H⁻", "note": "ωB97M-V is 0.35 eV from CCSD(T) for this value, so the main value is unsure. The triplet of RuHF lies too close to its quintet to be sure of its spin.", "ωB97M-V": 1.79, "PBE0-D3(BJ)": 2.09, "r²SCAN-D4": 2.18, "B2GP-PLYP-D3(BJ)": 2.12, "CCSD(T)": 2.14}, {"member": "e⁻ + RuHF2 → RuF2 + H⁻", "ωB97M-V": 1.55, "PBE0-D3(BJ)": 1.69, "r²SCAN-D4": 1.8, "B2GP-PLYP-D3(BJ)": 1.71, "CCSD(T)": 1.59}, {"member": "e⁻ + RuHF3 → RuF3 + H⁻", "note": "The methods disagree on the spin of RuHF3: the triplet is lower in PBE0-D3(BJ) and r²SCAN-D4, by up to 0.10 eV. The relaxed RuHF3 is taken as the singlet in every method.", "ωB97M-V": 1.55, "PBE0-D3(BJ)": 1.55, "r²SCAN-D4": 1.61, "B2GP-PLYP-D3(BJ)": 1.72, "CCSD(T)": 1.6}], "agreement": {"margin": 0.05, "all methods": {"on_each_member's_sign": {"agree": 4, "disagree": 0}, "on_each_pair's_order": {"agree": 4, "disagree": 1, "too_close_to_tell": 1}}, "PBE0-D3(BJ) against ωB97M-V": {"on_each_member's_sign": {"agree": 4, "disagree": 0}, "on_each_pair's_order": {"agree": 4, "disagree": 1, "too_close_to_tell": 1}, "mean_difference": 0.112, "mean_absolute_difference_as_percent_of_the_mean_size": 6.6, "mean_absolute_difference_in_changes_between_members_as_percent_of_their_mean_size": 68.7}, "r²SCAN-D4 against ωB97M-V": {"on_each_member's_sign": {"agree": 4, "disagree": 0}, "on_each_pair's_order": {"agree": 4, "disagree": 1, "too_close_to_tell": 1}, "mean_difference": 0.19, "mean_absolute_difference_as_percent_of_the_mean_size": 11.1, "mean_absolute_difference_in_changes_between_members_as_percent_of_their_mean_size": 78.7}, "B2GP-PLYP-D3(BJ) against ωB97M-V": {"on_each_member's_sign": {"agree": 4, "disagree": 0}, "on_each_pair's_order": {"agree": 4, "disagree": 1, "too_close_to_tell": 1}, "mean_difference": 0.177, "mean_absolute_difference_as_percent_of_the_mean_size": 10.3, "mean_absolute_difference_in_changes_between_members_as_percent_of_their_mean_size": 56.7}, "CCSD(T) against ωB97M-V": {"on_each_member's_sign": {"agree": 4, "disagree": 0}, "on_each_pair's_order": {"agree": 4, "disagree": 1, "too_close_to_tell": 1}, "mean_difference": 0.095, "mean_absolute_difference_as_percent_of_the_mean_size": 7.3, "mean_absolute_difference_in_changes_between_members_as_percent_of_their_mean_size": 82.7}}}, {"quantity": "the threshold at 0 K of dissociative ionisation, in eV", "methods_and_checks": ["A threshold is the least energy that an electron has to bring for the parts at rest, with no barrier or resonance calculated, and a negative one means that the step gives out energy. Single points in PySCF, in a triple-zeta basis with diffuse functions (quadruple zeta for CCSD(T)), on ωB97X-D3(BJ) structures, with a shared spin–orbit shift and, unless the value is vertical, zero-point energy. A member may never have been made. Each ion has the lowest form that any start reached. Other isomers weren't searched for, and may lie lower. The check that follows covers only the members that are marked as within it. On 16 measured thresholds of dissociative ionisation (of halomethanes, three hydrides and three carbonyls), ωB97M-V is off by a mean of 0.25 eV (2.1%), which passes the limit of 3% that was set beforehand, as do its trends."], "members": [{"member": "e⁻ + RuH → Ru⁺ + H + 2 e⁻", "note": "The spin–orbit shift, which is only rough for a transition metal's ions, is 0.16 eV for this value. One determinant may give only part of the spin–orbit lowering of the free Ru⁺, so thresholds that produce it may be too high.", "ωB97M-V": 9.62, "PBE0-D3(BJ)": 9.87, "r²SCAN-D4": 10.22, "B2GP-PLYP-D3(BJ)": 9.68, "CCSD(T)": 9.84}, {"member": "e⁻ + RuHF → RuF⁺ + H + 2 e⁻", "note": "The triplet of RuHF lies too close to its quintet to be sure of its spin.", "ωB97M-V": 10.87, "PBE0-D3(BJ)": 10.88, "r²SCAN-D4": 11.02, "B2GP-PLYP-D3(BJ)": 10.84, "CCSD(T)": 11.0}, {"member": "e⁻ + RuHF2 → RuF2⁺ + H + 2 e⁻", "ωB97M-V": 12.6, "PBE0-D3(BJ)": 12.58, "r²SCAN-D4": 12.69, "B2GP-PLYP-D3(BJ)": 12.62, "CCSD(T)": 12.8}, {"member": "e⁻ + RuHF3 → RuF3⁺ + H + 2 e⁻", "note": "The methods disagree on the spin of RuHF3: the triplet is lower in PBE0-D3(BJ) and r²SCAN-D4, by up to 0.10 eV. The relaxed RuHF3 is taken as the singlet in every method. The methods disagree on the spin of RuF3⁺: the quintet is lower in PBE0-D3(BJ) and r²SCAN-D4, by up to 0.10 eV. The relaxed RuF3⁺ is taken as the triplet in every method.", "ωB97M-V": 13.03, "PBE0-D3(BJ)": 12.74, "r²SCAN-D4": 12.63, "B2GP-PLYP-D3(BJ)": 12.82, "CCSD(T)": 13.01}], "agreement": {"margin": 0.05, "all methods": {"on_each_member's_sign": {"agree": 4, "disagree": 0}, "on_each_pair's_order": {"agree": 5, "disagree": 1}}, "PBE0-D3(BJ) against ωB97M-V": {"on_each_member's_sign": {"agree": 4, "disagree": 0}, "on_each_pair's_order": {"agree": 6, "disagree": 0}, "mean_difference": -0.0125, "mean_absolute_difference_as_percent_of_the_mean_size": 1.2, "mean_absolute_difference_in_changes_between_members_as_percent_of_their_mean_size": 13.8}, "r²SCAN-D4 against ωB97M-V": {"on_each_member's_sign": {"agree": 4, "disagree": 0}, "on_each_pair's_order": {"agree": 5, "disagree": 1}, "mean_difference": 0.11, "mean_absolute_difference_as_percent_of_the_mean_size": 2.7, "mean_absolute_difference_in_changes_between_members_as_percent_of_their_mean_size": 25.6}, "B2GP-PLYP-D3(BJ) against ωB97M-V": {"on_each_member's_sign": {"agree": 4, "disagree": 0}, "on_each_pair's_order": {"agree": 6, "disagree": 0}, "mean_difference": -0.04, "mean_absolute_difference_as_percent_of_the_mean_size": 0.7, "mean_absolute_difference_in_changes_between_members_as_percent_of_their_mean_size": 7.2}, "CCSD(T) against ωB97M-V": {"on_each_member's_sign": {"agree": 4, "disagree": 0}, "on_each_pair's_order": {"agree": 6, "disagree": 0}, "mean_difference": 0.133, "mean_absolute_difference_as_percent_of_the_mean_size": 1.2, "mean_absolute_difference_in_changes_between_members_as_percent_of_their_mean_size": 6.6}}}, {"quantity": "the threshold at 0 K of dissociative attachment, with the electron on what remains, in eV", "methods_and_checks": ["A threshold is the least energy that an electron has to bring for the parts at rest, with no barrier or resonance calculated, and a negative one means that the step gives out energy. Single points in PySCF, in a triple-zeta basis with diffuse functions (quadruple zeta for CCSD(T)), on ωB97X-D3(BJ) structures, with a shared spin–orbit shift and, unless the value is vertical, zero-point energy. A member may never have been made. Each ion has the lowest form that any start reached. Other isomers weren't searched for, and may lie lower. Thresholds of attachment aren't checked against measurements."], "members": [{"member": "e⁻ + RuH → Ru⁻ + H", "note": "One determinant may give only part of the spin–orbit lowering of the free Ru⁻, so thresholds that produce it may be too high.", "ωB97M-V": 1.79, "PBE0-D3(BJ)": 1.78, "r²SCAN-D4": 1.86, "B2GP-PLYP-D3(BJ)": 1.67, "CCSD(T)": 1.6}, {"member": "e⁻ + RuHF → RuF⁻ + H", "note": "The triplet of RuHF lies too close to its quintet to be sure of its spin.", "ωB97M-V": 1.42, "PBE0-D3(BJ)": 1.42, "r²SCAN-D4": 1.41, "B2GP-PLYP-D3(BJ)": 1.31, "CCSD(T)": 1.3}, {"member": "e⁻ + RuHF2 → RuF2⁻ + H", "ωB97M-V": 0.29, "PBE0-D3(BJ)": 0.45, "r²SCAN-D4": 0.6, "B2GP-PLYP-D3(BJ)": 0.22, "CCSD(T)": 0.3}, {"member": "e⁻ + RuHF3 → RuF3⁻ + H", "note": "The methods disagree on the spin of RuHF3: the triplet is lower in PBE0-D3(BJ) and r²SCAN-D4, by up to 0.10 eV. The relaxed RuHF3 is taken as the singlet in every method.", "ωB97M-V": -0.68, "PBE0-D3(BJ)": -0.65, "r²SCAN-D4": -0.37, "B2GP-PLYP-D3(BJ)": -0.79, "CCSD(T)": -0.8}], "agreement": {"margin": 0.05, "all methods": {"on_each_member's_sign": {"agree": 4, "disagree": 0}, "on_each_pair's_order": {"agree": 6, "disagree": 0}}, "PBE0-D3(BJ) against ωB97M-V": {"on_each_member's_sign": {"agree": 4, "disagree": 0}, "on_each_pair's_order": {"agree": 6, "disagree": 0}, "mean_difference": 0.045, "mean_absolute_difference_as_percent_of_the_mean_size": 4.8, "mean_absolute_difference_in_changes_between_members_as_percent_of_their_mean_size": 6.3}, "r²SCAN-D4 against ωB97M-V": {"on_each_member's_sign": {"agree": 4, "disagree": 0}, "on_each_pair's_order": {"agree": 6, "disagree": 0}, "mean_difference": 0.17, "mean_absolute_difference_as_percent_of_the_mean_size": 16.7, "mean_absolute_difference_in_changes_between_members_as_percent_of_their_mean_size": 14.1}, "B2GP-PLYP-D3(BJ) against ωB97M-V": {"on_each_member's_sign": {"agree": 4, "disagree": 0}, "on_each_pair's_order": {"agree": 6, "disagree": 0}, "mean_difference": -0.102, "mean_absolute_difference_as_percent_of_the_mean_size": 9.8, "mean_absolute_difference_in_changes_between_members_as_percent_of_their_mean_size": 1.8}, "CCSD(T) against ωB97M-V": {"on_each_member's_sign": {"agree": 4, "disagree": 0}, "on_each_pair's_order": {"agree": 6, "disagree": 0}, "mean_difference": -0.105, "mean_absolute_difference_as_percent_of_the_mean_size": 10.5, "mean_absolute_difference_in_changes_between_members_as_percent_of_their_mean_size": 7.0}}}]}